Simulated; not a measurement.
{"formula": "CaSnN2", "space_group": "I-42d", "property": "orbital make-up of the electronic states", "method": {"name": "r²SCAN, with Löwdin's projections of the states", "program": "our DFT code", "known_error": "In our tests on 61 crystals, our DFT code and VASP agreed within 0.05 eV on a centre and 1 point on a share nine times in ten, but another choice of orbitals often changes a share by 10 to 60% of itself, and typically moves a centre by 0.1 eV, or by 0.3 for an early metal's d and 0.7 for a metal's p."}, "notes": ["Our DFT code projects the states on free atoms' orbitals, made orthogonal by Löwdin's method, and our own script averages over energy, so counts and shares are approximate.", "A shell's centre is the mean energy of the middle 80% of its filled states, over all its element's atoms, and its marks are the means around their 10% and 90% points. Its count includes its share of the bonds, so a formally empty shell has one too.", "What a shell has below the lowest energy that is counted, as in the 2s bands of N, O and F, is left out, so its count can be short.", "Energies are from the valence-band top, and states are counted down to −12 eV, or −17 for Sn 5s. A shell may have gaps between its marks, so its centre is a mean and needn't be a level. Weight in a distant band can pull a mark far out, and the centre too.", "The shares of the highest filled and the lowest empty state are means over any states that are degenerate with them. Those within 0.3 eV can differ, since a flatter band nearby can outweigh that state.", "The empty d shell of Ca is projected on for the shares, and not for the counts.", "The d shell of Ca is wide enough to take in part of the neighbours' states, so its weight in the filled states can be too high.", "These states are calculated without spin–orbit coupling, which would split Sn 5p.", "The remaining notes are on the crystal's structure and ground state.", "The gap in r²SCAN is typically 20 to 30% too narrow, by our tests."], "caution": "Some of these results are doubtful; see the notes after them.", "values": {"filled_shells": {"Sn 5s": {"electrons_per_atom": 1.0, "centre_eV": -8.04, "lower_mark_eV": -14.5, "upper_mark_eV": -4.4}, "Sn 5p": {"electrons_per_atom": 1.2, "centre_eV": -2.94, "lower_mark_eV": -4.7, "upper_mark_eV": -1.5}, "N 2p": {"electrons_per_atom": 4.5, "centre_eV": -1.82, "lower_mark_eV": -4.7, "upper_mark_eV": -0.6}}, "shares_within_0.3_eV_of_the_valence_band_top_percent": {"N 2p": 92, "Ca 3d": 3, "Sn 5p": 1, "the rest": 4}, "shares_within_0.3_eV_of_the_conduction_band_bottom_percent": {"N 2p": 22, "Sn 5s": 12, "Ca 3d": 2, "the rest": 64}, "shares_of_the_highest_filled_state_percent": {"N 2p": 91, "Ca 3d": 6, "the rest": 2}, "shares_of_the_lowest_empty_state_percent": {"N 2p": 18, "Sn 5s": 11, "Ca 3d": 1, "the rest": 70}}, "structure": {"cell": {"a": 5.647, "c": 7.919}, "sites": [["Ca", "4a", 0, 0, 0], ["Sn", "4b", 0, 0, 0.5], ["N", "8d", 0.2964, 0.25, 0.125]], "relaxed_in": "r²SCAN", "starting_structure": "a calculated one from the Alexandria database"}, "ground_state": {"method": "r²SCAN", "program": "our DFT code", "energy_above_hull_meV_per_atom": 48, "magnetic_order": "none"}, "notes_on_the_results": {"notes": ["The rest of the states lies in shells that aren't named, such as most elements' outer s, or in no orbital, as between the atoms. At the conduction-band bottom it is so large that the named shells are a poor description. Most metals' empty p shells aren't projected on, so their neighbours' counts and shares take in part of that weight.", "The remaining notes are on the crystal's structure and ground state.", "The crystal lies 48 meV per atom above another structure of this formula, one from Alexandria in space group R-3m."]}, "run_times": {"this_property": ["Our DFT code, r²SCAN single point with density of states, 2 runs (8 atoms, 7×7×7 k-mesh, 14×14×14 k-mesh for the density of states): 16 to 18 s each on 16 vCPUs (AMD EPYC).", "Of these, the runs added for the analysis of the shells (methods run: r²SCAN) used 4.8 vCPU-minutes.", "Of these, the runs added for the analysis of the band edges (methods run: r²SCAN) used 4.3 vCPU-minutes.", "A calculation may also rest on runs that weren't added for it."]}}